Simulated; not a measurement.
{"formula": "KEuMo2O8", "space_group": "P-1", "property": "band gap", "method": {"name": "HSE06, without phonons or spin–orbit coupling", "program": "dft", "known_error": "We have no test on trivalent europium, whose empty 4f level may set the gap, and in our tests on three chalcogenides of divalent europium, whose gaps start from 4f levels, HSE06 was 1 to 1.5 eV narrower than the measured gap."}, "notes": ["HSE06 with spin–orbit coupling isn't set up here for magnets.", "Spin–orbit coupling, which is left out, splits a partly filled f shell, and may change this gap markedly.", "Coordinates of k are in the reciprocal axes of the conventional cell.", "The remaining notes are on the crystal's structure and ground state.", "r²SCAN puts Eu's filled 4f levels too high, which narrows the gap of a compound of divalent Eu or closes it, and its volume can be 5% too small. It also binds trivalent Eu too weakly, by about 0.6 eV for each Eu atom beyond its usual error, in our test against measurement.", "r²SCAN can choose the wrong magnetic order, or give one to a crystal that really has none."], "caution": "The crystal's structure or ground state is in some doubt; see the notes after the results.", "structure": {"cell": {"a": 5.313, "b": 6.917, "c": 10.684, "alpha": 75.92, "beta": 76.66, "gamma": 67.43}, "sites": [["K", "2i", 0.1175, 0.1941, 0.0555], ["Eu", "2i", 0.1217, 0.6858, 0.5629], ["Mo", "2i", 0.3641, 0.5619, 0.2156], ["Mo", "2i", 0.3862, 0.0699, 0.671], ["O", "2i", 0.1163, 0.5626, 0.3702], ["O", "2i", 0.1697, 0.0885, 0.8177], ["O", "2i", 0.2076, 0.014, 0.5657], ["O", "2i", 0.2501, 0.5025, 0.096], ["O", "2i", 0.303, 0.1432, 0.3039], ["O", "2i", 0.3052, 0.6295, 0.7528], ["O", "2i", 0.4108, 0.8039, 0.1542], ["O", "2i", 0.4584, 0.3125, 0.5887]], "relaxed_in": "r²SCAN", "starting_structure": "a calculated one from the Materials Project"}, "values": {"band_gap_eV": 2.96, "gap_type": "direct", "valence_top_at": "Γ", "conduction_bottom_at": "Γ", "least_direct_gap_eV": 2.96, "band_gap_with_spin_orbit_eV": null}, "ground_state": {"method": "r²SCAN", "program": "dft", "energy_above_hull_meV_per_atom": 0, "band_gap_eV": 0.49, "magnetic_order": "ferromagnetic", "kind_of_order_is_decided_in_this_method": false}, "notes_on_the_results": {"notes": ["Both edges belong to the majority spin.", "The conduction bands are as low at the zone-boundary point k = (0, 0, 0.5), to within 0.01 eV.", "The remaining notes are on the crystal's structure and ground state.", "Its Eu has a moment of about 6 μB, which marks it as trivalent, or nearly so. The real trivalent ion has no moment in its ground state, since its orbital moment, which is left out here, cancels its spin. r²SCAN also puts its one empty majority-spin 4f level at or just above the Fermi level, which closes any real gap or makes it far too narrow.", "The magnetic order is undecided, since the lowest states are too close to rank with confidence."]}, "run_times": {"this_property": ["HSE06 single point with band energies (24 atoms, 24 k-points, bands at 6 k-points, spin-polarised): 2.0 min on 16 vCPUs (AMD EPYC)."]}}